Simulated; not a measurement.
{"property": "core-level binding energies and their shifts (XPS)", "surface": "β-Si₃N₄(0001) with 6.0 NH₂ and 6.0 NH per nm²", "species": "What this step leaves on the surface.", "step": "Next cycle's ligand exchange, on β-Si₃N₄(0001) with 6.0 NH₂ and 6.0 NH per nm²: first HfCl₄ binds at N–H and loses Cl as HCl; then NH₃ replaces the grafted group's Cl with NH₂, releasing HCl (three times); and in this step AlCl₃ monomer binds at the grafted group's N–H and loses Cl as HCl", "equation": "Hf–N–H* + AlCl₃ → Hf–N–AlCl₂* + HCl", "notation": "A star marks what is bound to the surface. The atoms before a grafted atom count the surface's hydrogens that its ligands have taken, and it may be bonded to more. AlCl₃ arrives as a monomer. Such compounds can form dimers or chains, and the energies leave out what it takes to part those.", "molecules": ["HfCl₄, hafnium tetrachloride", "NH₃, ammonia", "AlCl₃, aluminium trichloride", "HCl, hydrogen chloride"], "structure_from": "r²SCAN+rVV10 in our DFT code relaxed it, after a search with a learned potential. Nothing here shows that the step occurs, and the product may have lower forms.", "series": ["Core levels after a step on β-Si₃N₄(0001) with 6.0 NH₂ and 6.0 NH per nm²: first HfCl₄ binds at N–H and loses Cl as HCl; then NH₃ replaces the grafted group's Cl with NH₂, releasing HCl (three times); and in this step MCl₃ binds at the grafted group's N–H and loses Cl as HCl, changing the central atom M", "Core levels after a step on β-Si₃N₄(0001) with 6.0 NH₂ and 6.0 NH per nm²: first HfCl₄ binds at N–H and loses Cl as HCl; then NH₃ replaces the grafted group's Cl with NH₂, releasing HCl (three times); and in this step AlL₃ binds at the grafted group's N–H and loses L as HL, changing the ligand L", "Core levels after a step on β-Si₃N₄(0001) with 6.0 NH₂ and 6.0 NH per nm², at a grafted M–NH₂: AlCl₃ monomer binds at N–H and loses Cl as HCl, changing the hydroxide or amide that is grafted beneath"], "slab": "The slab was cut from the bulk crystal, with five atomic planes. Its lowest layers are held at the bulk's places, and their cut bonds are capped with H. Its top was annealed with the learned potential PET-MAD-S 1.6, and r²SCAN+rVV10 then chose among several forms. Here its cell has 45 Si, 72 N, 49 H, Hf, Al and 2 Cl in all, on 1.50 nm², which makes 0.67 of the added species per nm². The crystal's own narrow channels run straight through the slab, to its held back.", "definition": "A binding energy is the energy that takes one electron out of that atom's core shell, with the other electrons relaxed and the nuclei held, as in the main line of an X-ray photoelectron spectrum (XPS). It counts from the clean face's vacuum level, with the substrate's own lines held where they are on the clean face, as spectra are aligned in practice. A measured spectrum counts from the sample's Fermi level, and so lies several eV lower, so it's the distances between the lines here, the substrate's included, that compare with one. A shift is this line less the other, so that a positive one is a higher binding energy. Its initial-state part is the change in the depth of the shell's Kohn–Sham level without a hole, and its final-state part is the rest, which is negative where the hole is better screened. Satellites, multiplets and vibrations are left out.", "method": "Plane-wave PAW DFT in VASP 6.6.1, in r²SCAN, HSE06 and PBEsol, all on that one structure, with a cutoff of 450 eV, real-space projectors, Gaussian smearing of 0.05 eV, the Γ point, and the Coulomb kernel cut off across the vacuum. The PAW files are Si_GW, N_GW, H, Hf_sv_GW, Al_GW and Cl_GW. Each energy is the difference of two self-consistent total energies, with and without the hole (ΔSCF). The hole is spherical and has no spin, and the rest of the core is frozen. The runs have no spin. The electron leaves the slab. Our own classical correction turns the thin slab, with a hole in every cell, into a thick solid with one hole. It treats the hole as a charge in a layered dielectric (after Komsa and Pasquarello, Phys. Rev. Lett. 110, 095505, 2013), whose permittivity is the slab's own answer to a field in r²SCAN. With a hole the bands' fillings are held, with few or no empty bands, so VASP's warnings of too few bands and of their order are expected. The energy is minimised until a step gains under 3 meV, or for at most 16 steps (twice, if those still gain over 30), in PBEsol from the ground state's orbitals, and then in each other functional from the last one's. That aims at the state which grows out of the ground state, though where the hole pulls an empty level down, electrons can drift into it. Charges are Bader's, from critic2, and count the hole's own. They're only a rough guide to a shift, since a hole makes its atom's basin swell, and the border between two atoms of one element moves easily. So a species' gain of Bader electrons overstates what the hole draws from the slab, most of all where its atom is bonded to the surface. A bond here is a distance within about 0.4 Å of the sum of two covalent radii. For H that is 0.3 Å, so a line's fragment may be named without an H that bridges to the surface.", "scale": "The calculation gives only differences, so each functional is made to match one measured line of each element, which no shift depends on: Hf 4f7/2 at 14.2 eV from the Fermi level in hafnium (as given by the X-Ray Data Booklet), with HSE06 made to match r²SCAN on HfCl4 gas instead; Al 2p3/2 at 72.7 eV from the Fermi level in aluminium (as given by Preobrajenski et al., 2021), with HSE06 made to match r²SCAN on AlCl3 gas instead; Cl 2p3/2 at 207.39 eV in HCl gas (as given by Beach, 1985); N 1s at 405.52 eV in NH3 gas (as given by Jana and Herbert, 2023); Si 2p3/2 at 107.1 eV in SiH4 gas (our estimate from the 107.3 eV that Ozaki et al., 2016 give for Si 2p, which we take for the doublet's centre). ", "known_errors": "Our lab check was on OH, water and small molecules on oxides, half of them on TiO₂. r²SCAN missed 14 measured shifts between two lines of one element in one sample by 0.30 eV on average, or 11% of their mean size (HSE06 by 0.31 eV and PBEsol by 0.29 eV), and by 1.1 at most, and had the right sign in 14 of the 14 of 0.2 eV or more. It missed 4 distances between lines of unlike elements by 0.34 eV on average, or 0.16% (HSE06 by 0.26 eV and PBEsol by 0.53 eV), and by 0.5 at most. That met our own marks. It had no case like this one, with such a species on this sort of substrate, so these values' errors may be larger. A transition metal's own line in a compound is less sure: r²SCAN missed 6 measured shifts of Ti, Cr, Fe and Co between gases by 0.45 eV on average, or 18% (HSE06 by 0.30 eV). The scale of Hf and Al is set in a metallic crystal, and carries over to other materials less well. On such scales r²SCAN's binding energies of gases were off from measurements by -0.1 to +0.1 eV for Sn, -1.2 to -0.3 eV for Ti, -1.1 to -0.3 eV for Cr, +0.3 to +0.4 eV for Fe and +0.2 to +0.9 eV for Co (at most 0.3%), and no other element was tested. A distance between such a line and another element's has that error too, and shifts between like compounds should be surer. On the molecules by which we chose the PAW files, r²SCAN's shifts differed on average from those of all-electron PySCF, whose whole core relaxes, by 0.04 eV for Hf (2%; 3 molecules; 0.25 eV in the final-state part alone), 0.15 eV for Al (6%; 6 molecules; 0.09 eV in the final-state part alone), 0.09 eV for Cl (3%; 7 molecules; 0.03 eV in the final-state part alone), 0.04 eV for N (1%; 8 molecules; 0.02 eV in the final-state part alone) and 0.18 eV for Si (7%; 6 molecules; 0.11 eV in the final-state part alone). In tests on a few insulators and semiconductors, a line moved by 0.03 eV on average and 0.16 at most with the holes twice as far apart, at the same coverage (21 holes, in PBEsol); by 0.03 eV on average and 0.10 at most with a thicker slab (9 holes, in PBEsol); by 0.01 eV on average and 0.08 at most with a finer k-mesh (15 holes, in PBEsol); by 0.03 eV on average and 0.13 at most with a cutoff of 600 eV and exact projectors (9 holes, in r²SCAN). Between our thin slabs of one compound, the distance of the substrate's own lines from each other varies by up to about 0.4 eV (0.7 in SrTiO₃). No shift of a surface species from a free molecule was checked against measurements, and such a one also has the error of the face's vacuum level. The lines are for this coverage, and include the field of the species in the other cells. In three PBEsol tests outside metals, a quarter of the coverage moved a line by 0.14 to 0.37 eV, or 14 to 27% of the species' change to the vacuum level. A line also depends on its structure: bonds 0.02 Å shorter moved one molecule's Hf 4f by 0.22 eV.", "substrate": {"about": "Its own lines are of a hole on one atom near the clean slab's middle, which is only 4 Å under its outermost atoms, moved by their initial-state shifts to the mean of that element's atoms there.", "binding_energy_eV": {"Si 2p3/2": {"r²SCAN": 104.67, "HSE06": 104.68, "PBEsol": 104.55}, "N 1s": {"r²SCAN": 400.42, "HSE06": 400.44, "PBEsol": 400.55}}, "standard_deviation_of_those_atoms'_levels_in_r²SCAN_eV": {"Si": 0.05, "N": 0.1}, "electronic_permittivity_in_the_slab's_middle_in_r²SCAN": 4.1, "change_of_the_vacuum_level_from_the_clean_face's_in_r²SCAN_eV": 1.21}, "lines": [{"line": "Hf 4f7/2", "atom": "Hf1", "which_is": "Hf in AlCl2H6HfN3, bonded to 3 N, and to 4 N of the surface", "atoms_like_it_with_itself": 1, "bond_lengths_ang": {"N": [2.19, 2.27, 2.33], "surface N": [2.1, 2.14, 2.41, 2.57]}, "height_over_the_clean_face's_outermost_heavy_atom_ang": 0.5, "binding_energy_eV": {"r²SCAN": 19.7, "HSE06": 19.66, "PBEsol": 19.32}, "shifts": [{"from": "free HfCl4's Hf bonded to 4 Cl", "eV": {"r²SCAN": -4.57, "HSE06": -4.61, "PBEsol": -4.57}, "initial-state_part_in_r²SCAN_eV": -3.27, "final-state_part_in_r²SCAN_eV": -1.3}], "in_r²SCAN": {"bader_charge_without_and_with_the_hole_e": [2.5, 2.53], "species'_gain_of_bader_electrons_with_the_hole": 0.6, "correction_for_the_hole's_images_already_included_eV": 2.23}}, {"line": "Al 2p3/2", "atom": "Al2", "which_is": "Al in AlCl2H6HfN3, bonded to 2 N and 2 Cl", "atoms_like_it_with_itself": 1, "bond_lengths_ang": {"N": [1.89, 1.9], "Cl": [2.12, 2.16]}, "height_over_the_clean_face's_outermost_heavy_atom_ang": 3.1, "binding_energy_eV": {"r²SCAN": 78.51, "HSE06": 78.46, "PBEsol": 78.27}, "shifts": [{"from": "free AlCl3's Al bonded to 3 Cl", "eV": {"r²SCAN": -4.13, "HSE06": -4.18, "PBEsol": -4.13}, "initial-state_part_in_r²SCAN_eV": -3.03, "final-state_part_in_r²SCAN_eV": -1.1}], "in_r²SCAN": {"bader_charge_without_and_with_the_hole_e": [2.4, 2.65], "species'_gain_of_bader_electrons_with_the_hole": 0.16, "correction_for_the_hole's_images_already_included_eV": 2.54}}, {"line": "Cl 2p3/2", "atom": "Cl3", "which_is": "Cl in AlCl2H6HfN3, bonded to Al", "atoms_like_it_with_itself": 2, "bond_lengths_ang": {"Al": [2.12]}, "height_over_the_clean_face's_outermost_heavy_atom_ang": 5.0, "binding_energy_eV": {"r²SCAN": 203.25, "HSE06": 203.24, "PBEsol": 203.24}, "shifts": [{"from": "free AlCl3's Cl bonded to Al", "eV": {"r²SCAN": -3.18, "HSE06": -3.19, "PBEsol": -3.2}, "initial-state_part_in_r²SCAN_eV": -2.28, "final-state_part_in_r²SCAN_eV": -0.9}], "in_r²SCAN": {"bader_charge_without_and_with_the_hole_e": [-0.83, 0.02], "species'_gain_of_bader_electrons_with_the_hole": 0.14, "range_of_the_like_atoms'_initial-state_shifts_from_this_one_eV": [0.0, 0.23], "correction_for_the_hole's_images_already_included_eV": 2.74}}, {"line": "N 1s", "atom": "N4", "which_is": "N in AlCl2H6HfN3, bonded to 2 H, Al and Hf", "atoms_like_it_with_itself": 2, "bond_lengths_ang": {"H": [1.01, 1.01], "Al": [1.89], "Hf": [2.33]}, "height_over_the_clean_face's_outermost_heavy_atom_ang": 2.3, "binding_energy_eV": {"r²SCAN": 402.48, "HSE06": 402.51, "PBEsol": 402.48}, "shifts": [{"from": "the substrate's own line", "eV": {"r²SCAN": 2.06, "HSE06": 2.07, "PBEsol": 1.93}, "initial-state_part_in_r²SCAN_eV": 1.12, "final-state_part_in_r²SCAN_eV": 0.94}, {"from": "free NH3's N bonded to 3 H", "eV": {"r²SCAN": -3.04, "HSE06": -3.01, "PBEsol": -3.04}, "initial-state_part_in_r²SCAN_eV": -0.6, "final-state_part_in_r²SCAN_eV": -2.44}], "in_r²SCAN": {"bader_charge_without_and_with_the_hole_e": [-1.54, -1.4], "species'_gain_of_bader_electrons_with_the_hole": 0.19, "range_of_the_like_atoms'_initial-state_shifts_from_this_one_eV": [0.0, 0.21], "correction_for_the_hole's_images_already_included_eV": 2.44}}, {"line": "N 1s", "atom": "N5", "which_is": "N in AlCl2H6HfN3, bonded to 2 H and Hf", "atoms_like_it_with_itself": 1, "bond_lengths_ang": {"H": [1.01, 1.02], "Hf": [2.19]}, "hydrogen_bonds": ["accepted from N, 2.04 Å from the H"], "height_over_the_clean_face's_outermost_heavy_atom_ang": 2.1, "binding_energy_eV": {"r²SCAN": 400.86, "HSE06": 400.88, "PBEsol": 400.95}, "shifts": [{"from": "the substrate's own line", "eV": {"r²SCAN": 0.44, "HSE06": 0.44, "PBEsol": 0.4}, "initial-state_part_in_r²SCAN_eV": -0.26, "final-state_part_in_r²SCAN_eV": 0.7}, {"from": "free NH3's N bonded to 3 H", "eV": {"r²SCAN": -4.66, "HSE06": -4.64, "PBEsol": -4.57}, "initial-state_part_in_r²SCAN_eV": -1.98, "final-state_part_in_r²SCAN_eV": -2.68}], "in_r²SCAN": {"bader_charge_without_and_with_the_hole_e": [-1.39, -1.24], "species'_gain_of_bader_electrons_with_the_hole": 0.23, "correction_for_the_hole's_images_already_included_eV": 2.4}}, {"line": "N 1s", "atom": "N6", "which_is": "surface N bonded to 2 H and Si, and to Hf of the species", "atoms_like_it_with_itself": 1, "bond_lengths_ang": {"H": [1.02, 1.03], "Si": [1.76], "species Hf": [2.57]}, "hydrogen_bonds": ["donated to N, 2.04 Å from the H", "donated to N, 2.17 Å from the H"], "height_over_the_clean_face's_outermost_heavy_atom_ang": 0.0, "binding_energy_eV": {"r²SCAN": 402.08, "HSE06": 402.1, "PBEsol": 402.06}, "shifts": [{"from": "the substrate's own line", "eV": {"r²SCAN": 1.66, "HSE06": 1.67, "PBEsol": 1.51}, "initial-state_part_in_r²SCAN_eV": 1.08, "final-state_part_in_r²SCAN_eV": 0.58}], "in_r²SCAN": {"bader_charge_without_and_with_the_hole_e": [-1.67, -1.48], "correction_for_the_hole's_images_already_included_eV": 2.17}}, {"line": "N 1s", "atom": "N7", "which_is": "surface N bonded to 2 H and Si, and to Hf of the species", "atoms_like_it_with_itself": 1, "bond_lengths_ang": {"H": [1.01, 1.02], "Si": [1.78], "species Hf": [2.41]}, "hydrogen_bonds": ["donated to N, 2.13 Å from the H"], "height_over_the_clean_face's_outermost_heavy_atom_ang": 0.1, "binding_energy_eV": {"r²SCAN": 402.7, "HSE06": 402.73, "PBEsol": 402.66}, "shifts": [{"from": "the substrate's own line", "eV": {"r²SCAN": 2.28, "HSE06": 2.29, "PBEsol": 2.11}, "initial-state_part_in_r²SCAN_eV": 1.6, "final-state_part_in_r²SCAN_eV": 0.68}], "in_r²SCAN": {"bader_charge_without_and_with_the_hole_e": [-1.62, -1.42], "correction_for_the_hole's_images_already_included_eV": 2.16}}, {"line": "N 1s", "atom": "N8", "which_is": "surface N bonded to H and Si, and to Hf of the species", "atoms_like_it_with_itself": 1, "bond_lengths_ang": {"H": [1.02], "Si": [1.72], "species Hf": [2.14]}, "hydrogen_bonds": ["accepted from N, 2.15 Å from the H", "donated to Cl, 2.56 Å from the H"], "height_over_the_clean_face's_outermost_heavy_atom_ang": -0.1, "binding_energy_eV": {"r²SCAN": 400.24, "HSE06": 400.26, "PBEsol": 400.38}, "shifts": [{"from": "the substrate's own line", "eV": {"r²SCAN": -0.18, "HSE06": -0.17, "PBEsol": -0.17}, "initial-state_part_in_r²SCAN_eV": -0.22, "final-state_part_in_r²SCAN_eV": 0.04}], "in_r²SCAN": {"bader_charge_without_and_with_the_hole_e": [-1.78, -1.45], "correction_for_the_hole's_images_already_included_eV": 2.19}}, {"line": "N 1s", "atom": "N9", "which_is": "surface N bonded to 2 Si, and to Hf of the species", "atoms_like_it_with_itself": 1, "bond_lengths_ang": {"Si": [1.68, 1.68], "species Hf": [2.1]}, "height_over_the_clean_face's_outermost_heavy_atom_ang": -1.5, "binding_energy_eV": {"r²SCAN": 399.61, "HSE06": 399.67, "PBEsol": 399.81}, "shifts": [{"from": "the substrate's own line", "eV": {"r²SCAN": -0.81, "HSE06": -0.77, "PBEsol": -0.74}, "initial-state_part_in_r²SCAN_eV": -0.72, "final-state_part_in_r²SCAN_eV": -0.09}], "in_r²SCAN": {"bader_charge_without_and_with_the_hole_e": [-2.15, -1.63], "correction_for_the_hole's_images_already_included_eV": 2.08}}], "agreement_of_the_functionals": {"shifts_whose_sign_they_agree_on": 11, "shifts_whose_sign_they_disagree_on": 0, "their_mean_span": "0.08 eV, or 3% of the shifts' mean size"}, "clean_face's_top_atoms'_binding_energies_in_r²SCAN_eV": ["N bonded to 2 H and Si, 0.0 Å deep: 402.16", "N bonded to H and 2 Si, 1.5 Å deep: 400.95", "N bonded to 3 Si, 1.2 Å deep: 400.59", "N bonded to 3 Si, 2.9 Å deep: 400.64"], "structure": {"about": "In Å, with z along the outward normal. The atoms with lines are numbered, and the rest of the species and the slab's nearest atoms follow.", "cell_ang": [[13.158, 0.0, 0.0], [-6.579, 11.395, 0.0], [0.0, 0.0, 24.0]], "atoms": ["Hf1 0.00 0.00 0.00", "Al2 -1.63 -0.37 2.55", "Cl3 -1.12 0.32 4.48", "N4 -0.33 -1.49 1.76", "N5 1.31 0.80 1.57", "N6 0.59 2.44 -0.57", "N7 2.11 -1.06 -0.47", "N8 -1.68 -1.19 -0.60", "N9 0.36 -0.08 -2.07", "H -2.43 1.25 0.78", "N -1.57 1.04 1.28", "H -1.25 1.91 1.68", "H 0.48 -1.62 2.36", "H -0.68 -2.40 1.49", "H 2.04 0.23 1.98", "H 0.96 1.34 2.35", "Cl -3.55 -1.34 2.40", "H 2.87 -0.83 0.15", "H 2.06 -2.08 -0.59", "H -2.35 -1.41 0.13", "H -0.11 3.17 -0.49", "H 1.16 2.38 0.29", "Si -0.65 -0.05 -3.41", "Si 2.03 -0.26 -2.06", "Si -2.14 -2.17 -1.94", "Si 1.62 2.63 -1.98", "H -3.14 0.19 -1.39", "H -4.37 1.76 -0.45", "N -3.99 2.70 -0.54", "H -4.17 3.23 0.31", "N 2.71 1.30 -1.84", "H -0.03 -4.23 -0.43", "N 2.52 -1.10 -3.46", "H -5.36 -1.44 0.29", "N -3.86 -2.45 -1.80", "H -1.98 3.14 -1.38", "N -1.70 1.33 -3.34", "N -1.66 -1.45 -3.44", "N 0.30 -0.07 -4.89", "N 0.71 2.72 -3.43", "N -1.52 3.77 -2.03"]}, "run_times": ["the ground state of a slab in VASP, in PBEsol and then r²SCAN and then HSE06, with its answer to a field (170 atoms): 1,670 s on 16 vCPUs (Intel Xeon).", "a core hole of a slab in VASP, in PBEsol and then r²SCAN and then HSE06, 9 runs (170 atoms): 958 to 1,497 s each on 16 vCPUs (AMD EPYC, Intel Xeon)."]}